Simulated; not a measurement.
{"formula": "Ba3SrRe2N6", "space_group": "P-3m1", "property": "refractive index and optical absorption", "method": {"name": "r²SCAN by independent particles, moved to HSE06's gap, without excitons, local fields, phonons or spin–orbit coupling", "program": "dft", "known_error": "In our tests on 54 crystals with direct gaps over 1.2 eV, it missed the refractive index measured below the gap by 3% on average, while Abbe numbers were about a quarter too high, and absorption near the edge was often only half the measured."}, "notes": ["If p, d or f levels of Re form a band edge, spin–orbit coupling mixes them, which can brighten a weak or forbidden transition, though not one that parity forbids, and can shrink the spread between polarisations.", "The onsets share the error of HSE06's gap. In our tests on 150 semiconductors to which it gave 1 to 4 eV, HSE06 missed the measured gap by 0.3 eV on average, and was up to about 1 eV too narrow in ionic ones.", "The remaining notes are on the crystal's structure and ground state.", "The gap in r²SCAN is typically 20 to 30% too narrow, by our tests."], "caution": "Some of these results are doubtful; see the notes after them.", "values": {"refractive_index_at_long_wavelengths": 2.25, "electronic_permittivity": 5.08, "refractive_index_at_589_nm": 2.36, "refractive_index_at_589_nm_by_polarisation": {"across c": 2.38, "along c": 2.31}, "birefringence_at_long_wavelengths": 0.093, "birefringence_at_589_nm": 0.071, "abbe_number": 15, "onset_of_direct_absorption_at_1_per_μm_eV": 3.42, "onset_above_band_gap_eV": 0.34, "onset_of_direct_absorption_at_10_per_μm_eV": 4.24, "direct_absorption_at_589_nm_per_μm": 0, "efficiency_of_an_ideal_solar_cell_0.5_μm_thick_by_direct_absorption_percent": 2.2}, "structure": {"cell": {"a": 6.392, "c": 7.37}, "sites": [["Ba", "1a", 0, 0, 0], ["Ba", "2d", "1/3", "2/3", 0.2736], ["Sr", "1b", 0, 0, 0.5], ["Re", "2d", "1/3", "2/3", 0.7581], ["N", "6i", 0.1733, 0.8267, 0.732]], "relaxed_in": "r²SCAN", "starting_structure": "a calculated one from the Alexandria database"}, "ground_state": {"method": "r²SCAN", "program": "dft", "energy_above_hull_meV_per_atom": 0, "magnetic_order": "none"}, "notes_on_the_results": {"notes": ["Every transition is moved up by 0.69 eV, which makes the least direct gap 3.08 eV, as in HSE06. That is also its band gap.", "The transition across r²SCAN's least direct gap, at A, is weak: its Kane energy 2|p|²/m is 0.13 eV, as a mean over polarisations (0.20 across c and 0.00 along c). That is summed over the 2 transitions within about 0.03 eV of the lowest. The first transition at that point whose mean Kane energy is 1 eV or more lies 1.34 eV higher.", "Direct absorption that is under 1 per μm, but can still matter in a thick piece, begins at the least direct gap of 3.08 eV.", "Some polarisation reaches 1 per μm at 3.34 eV, and at 3.59 eV all of them do, a spread of 0.25 eV. By axis, it is first reached at 3.59 eV across c and 3.34 eV along c.", "Up to 10 eV, the mean ε₂, smoothed by 0.1 eV, has peaks of 9.3 at 5.5 eV and 6.9 at 6.8 eV.", "Sunlight (AM1.5G) offers 1.4 mA/cm² above the band gap of 3.08 eV, of which a film 500 nm thick on a mirror, with no reflection at its front, absorbs 0.9. With only the radiative loss of a perfect absorber with that gap, a film's efficiency would be 2.2%.", "Spin–orbit coupling, which is left out, narrows the least direct gap by 0.06 eV, and may move the onsets by as much."]}, "run_times": {"this_property": ["HSE06 single point with band energies (12 atoms, 36 k-points, bands at 3 k-points): 11 s on 16 vCPUs (AMD EPYC).", "r²SCAN single point with independent-particle optics (12 atoms, 100 k-points, 130 bands, k·p interpolation between the k-points): 69 s on 4 vCPUs (Intel Xeon).", "r²SCAN single point with independent-particle optics (12 atoms, 100 k-points, 1 k-point for the optics, 51 empty bands): 23 s on 4 vCPUs (Intel Xeon).", "Together these used 9.1 vCPU-minutes."]}}